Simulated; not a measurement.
{"material": "Ruddlesden–Popper Sr₅Ti₄O₁₃ with 1 K for Sr and 1 Ta for Ti in 2 formula units, in the lowest arrangement found, stress-free", "wanted": "its permittivity, soft modes and gap, as a capacitor's dielectric", "series": ["Ruddlesden–Popper Sr₅Ti₄O₁₃ with n times 1 K for Sr and 1 Ta for Ti, in the lowest arrangement found, stress-free: the share changes"], "method": "Plane-wave PAW DFT in VASP 6.6.1 (a patched build, r10), at 0 K and without spin, in a neutral periodic cell, Sr₉KTi₇TaO₂₆. It has a cutoff of 600 eV, mostly the GW potentials, a correction for Pulay stress, and 16 k-points, moved a quarter of a step off Γ. The learned potential PET-MAD relaxed all 20 distinct arrangements of the added and missing atoms. It then searched for distortions from 194 shaken starts, and PBEsol relaxed its lowest 4 minima and went on from the lowest. The arrangements had two searches, of which the second and longer favoured symmetric ones, and replaced the first only if PBEsol put it 3 meV per formula unit lower. Each functional relaxed the atoms and the lattice itself, and went on downhill wherever a vibration at Γ was unstable, alone or with a strain, whose stiffness was taken from the learned potential. So only distortions with this cell's period were tried. Force constants are by central differences: along all 129 directions in PBEsol, and along the soft and polar ones (28 in r²SCAN+rVV10 and 31 in the LDA) in the others, with PBEsol's between the rest. Optical permittivities and Born charges are by perturbation theory, which VASP doesn't have for meta-GGAs. So each permittivity that is labelled r²SCAN+rVV10 has that functional's structure and forces, but PBEsol's optical part and Born charges on that structure. For fields of 1 MV/cm, the atoms are relaxed at fixed strain under the field's forces on their zero-field Born charges, with the symmetry that the field leaves. Gaps are on a finer mesh through Γ. A hybrid's is for the r²SCAN+rVV10 structure, as PBEsol's gap there plus the hybrid's change from it on a coarse mesh. The dielectric-dependent hybrid is PBE0 with its share of exact exchange set to 1 over PBEsol's mean optical permittivity there.", "definitions": "Permittivities are relative and at fixed strain, for one domain with classical ions at 0 K, and have no part from moving walls, hopping defects or carriers. a, b and c are the conventional axes of the ideal Ruddlesden–Popper structure, as this cell deforms them. Where it shears them, values along a, b and c are along the three perpendicular directions that lie nearest to them. A mean is a third of the trace. A numerical range is for every force constant being 0.1 eV/Å² stiffer or softer, and a permittivity is given as over a value where a direction that carries a dipole is too flat to resolve. The permittivity between two fields is the change in electric displacement over the change in field, each applied to the relaxed cell. An axis's soft mode is the lowest transverse vibration that gives at least a tenth of the ions' permittivity along it, or else the one that gives most. Where several give about a tenth, a slight change in the forces can change which that is. A negative frequency is an imaginary one. A polar distortion is one that allows a polarisation which the ions on their ideal sites wouldn't, and may be only a dopant's off-centring. Shifts are from the nearest ideal sites, less the anions' mean shift. Their polarisation has no part from the electrons, and includes that of the atoms that move around a dopant or vacancy, which isn't ferroelectricity. Space groups hold within 0.012 Å, and coordinations are Hoppe's effective ones. A cell's framework is the bonds of the cations on Ti's sites, up to 1.3 times each one's mean length. The cell counts as its phase while it keeps most of the ideal framework's bonds, gains few others, and keeps roughly its shape, so it may be tilted, distorted, or rebuilt around a dopant.", "known_errors": ["Against measurements, where the first method is judged by marks that were set beforehand. In these checks alone, a cell with any polar distortion counts as having a 1/ε of 0, since none of the measured crystals is ferroelectric.", "1/ε of titanates and KTaO₃ at room temperature, in r²SCAN+rVV10, PBEsol and the LDA: 5 values are off by a mean 46%, 61% and 32%, or with signs −43%, −61% and −12% (mark 20%). That misses. Scored again afterwards, with each polar cell's own permittivity: 5 values are off by a mean 36%, 42% and 32%, or with signs −33%, −41% and −12%.", "1/ε of rutile, titanates and BaZrO₃ under 50 K, in r²SCAN+rVV10, PBEsol and the LDA: 6 values are off by a mean 32%, 49% and 31%, or with signs −27%, −49% and −2.7% (mark 20%). That misses.", "1/ε between undoped oxides or their axes, in r²SCAN+rVV10, PBEsol and the LDA: 20 changes are off by 23%, 24% and 26% of their mean size (mark 50%); the sign is right in 20, 20 and 20 of 20 (mark 80%). That passes. Scored again afterwards, with each polar cell's own permittivity: 20 changes are off by 24%, 26% and 26% of their mean size; the sign is right in 20, 19 and 20 of 20.", "1/ε with doping or alloying, in rutile, perovskites and MgO, where Al in rutile has only a sign, in r²SCAN+rVV10, PBEsol and the LDA: 7 changes are off by 132%, 122% and 136% of their mean size (mark 50%); the sign is right in 8, 5 and 7 of 10 (mark 80%). That misses. Scored again afterwards, with each polar cell's own permittivity: 7 changes are off by 62%, 72% and 63% of their mean size; the sign is right in 8, 6 and 7 of 10.", "Whether a crystal, alloy or strained film is ferroelectric when cold, in r²SCAN+rVV10, PBEsol and the LDA: it's right in 17, 15 and 17 of 19 (mark 80%). That passes.", "SrTiO₃'s permittivity between ±1 MV/cm at room temperature, from a fit that is probably extrapolated, and which of two directions in rutile a field lowers more, in r²SCAN+rVV10, PBEsol and the LDA: 1 value is off by 39%, 54% and 17%, or with signs 39%, 54% and 17% (mark 30%); the sign is right in 1, 1 and 1 of 1 (mark 100%). That misses.", "Undoped oxides' soft modes at room temperature, in r²SCAN+rVV10, PBEsol and the LDA: 11 values are off by a mean 17%, 27% and 15%, or with signs −14%, −27% and −9% (mark 15%). That misses.", "Undoped oxides' lattice constants at room temperature, in r²SCAN+rVV10, PBEsol and the LDA: 12 values are off by a mean 0.2%, 0.3% and 1.2%, or with signs −0.2%, −0.3% and −1.2% (mark 0.5%). That passes.", "Undoped oxides' optical permittivity, which for the first method is PBEsol's on its structure, in r²SCAN+rVV10, PBEsol and the LDA: 7 values are off by a mean 15%, 16% and 15%, or with signs 15%, 16% and 15% (mark 10%). That misses.", "Undoped oxides' gaps, mostly optical ones, in HSE06, the dielectric-dependent hybrid, r²SCAN+rVV10, PBEsol and the LDA: 18 values are off by a mean 8%, 6%, 29%, 42% and 40%, or with signs −2.6%, 3.0%, −29%, −42% and −40% (mark 10%); 11 changes are off by 38%, 20%, 38%, 48% and 43% of their mean size (mark 50%); the sign is right in 10, 11, 10, 9 and 10 of 11 (mark 80%). That passes.", "A ferroelectric cell's permittivity is that of one frozen domain. So a dopant or strain that makes it more polar can lower it here, and yet raise it at room temperature, by bringing the Curie point nearer. No such permittivity has a check against measurements.", "A finer k-mesh moved a soft mode's force constant by up to 0.1 eV/Å² in rutile, anatase and SrTiO₃, which is about 3% of a permittivity of 100, and 30% of one of 1,000. Equivalent axes can differ by as much. Four cases were repeated whole on finer meshes, which moved their gaps by under 1%.", "In the first 63 repeats in Quantum ESPRESSO, with other potentials, PBEsol's 1/ε differed by a median 3%. Soft crystals differed more: KTaO₃'s permittivity was about 330 here and 2,500 there, and BaO's 109 and 75.", "A doped cell is one arrangement, and not an average over them. So the arrangement, and the cell's shape, can decide the sign of a change, and of a trend with the share.", "The learned potential slightly favours polar forms. Of the first 135 cells that were searched again from another seed, two ended lower, by 1 and 4 meV per formula unit. "], "doubts": ["Some of these results are doubtful; see the notes after them."], "static_permittivity_along_a_b_c": {"r²SCAN+rVV10": [160, 164, 28.8], "PBEsol": [259, 272, 30.5], "LDA": [129, 132, 28.1]}, "mean_static_permittivity": {"r²SCAN+rVV10": 118, "PBEsol": 187, "LDA": 96.4}, "optical_permittivity_along_a_b_c": {"PBEsol on the r²SCAN+rVV10 structure": [5.62, 5.62, 5.21], "PBEsol": [5.62, 5.62, 5.22], "LDA": [5.65, 5.65, 5.27]}, "along b (the most polarisable axis in PBEsol)": {"static_permittivity's_numerical_range": {"r²SCAN+rVV10": [151, 180], "PBEsol": [232, 343], "LDA": [123, 144]}, "permittivity_between_fields_of_±1_MV_per_cm": {"r²SCAN+rVV10": 119, "PBEsol": 139, "LDA": 107}, "polarisation_gained_in_each_field_uC_per_cm2": {"r²SCAN+rVV10": [10.41, 10.41], "PBEsol": [12.25, 12.25], "LDA": [9.42, 9.42]}, "energy_stored_in_each_field_J_per_cm3": {"r²SCAN+rVV10": [4.57, 4.57], "PBEsol": [4.88, 4.88], "LDA": [4.29, 4.29]}}, "soft_mode_along_a_b_c_per_cm": {"r²SCAN+rVV10": [92, 93, 231], "PBEsol": [44, 46, 222], "LDA": [118, 105, 233]}, "its_share_of_the_ions'_permittivity": {"r²SCAN+rVV10": [0.2, 0.15, 0.12], "PBEsol": [0.14, 0.2, 0.12], "LDA": [0.34, 0.14, 0.12]}, "the_cell's_lowest_and_highest_optical_vibration_per_cm": {"PBEsol": [44, 845]}, "gap_eV": {"r²SCAN+rVV10": 2.27, "PBEsol": 1.88, "LDA": 1.87, "HSE06": 3.4, "dielectric-dependent hybrid": 3.51}, "dielectric-dependent_hybrid's_share_of_exact_exchange": 0.182, "space_group": {"r²SCAN+rVV10": "C2, whose arrangement is itself polar", "PBEsol": "C2, whose arrangement is itself polar", "LDA": "C2, whose arrangement is itself polar"}, "a_b_c_A": {"r²SCAN+rVV10": [3.892, 3.893, 36.35], "PBEsol": [3.886, 3.887, 36.295], "LDA": [3.848, 3.849, 35.943]}, "angles_deg": {"r²SCAN+rVV10": [90.0, 90.0, 90.0], "PBEsol": [90.0, 90.0, 90.0], "LDA": [90.0, 90.0, 90.0]}, "volume_per_formula_unit_A3": {"r²SCAN+rVV10": 275.37, "PBEsol": 274.05, "LDA": 266.19}, "mean_polar_shift_of_Ti_along_a_b_c_A": {"r²SCAN+rVV10": [0.0, 0.0, 0.04], "PBEsol": [0.0, 0.0, 0.041], "LDA": [0.0, 0.0, 0.035]}, "polarisation_of_the_ions'_shifts_by_formal_charges_uC_per_cm2": {"r²SCAN+rVV10": 4.9, "PBEsol": 5.2, "LDA": 4.5}, "mean_angle_at_the_anions_that_join_octahedra_deg": {"r²SCAN+rVV10": 172.3, "PBEsol": 171.4, "LDA": 170.8}, "what_explains_them_in_r²SCAN+rVV10": {"by_element": {"Sr": {"mean_bond_A": 2.712, "shortest_bond_A": 2.504, "coordination": 10.4, "largest_shift_A": 0.19, "mean_PBEsol_born_charge_along_a_b_c_e": [2.48, 2.48, 2.63]}, "K": {"mean_bond_A": 2.72, "shortest_bond_A": 2.535, "coordination": 8.8, "largest_shift_A": 0.1, "mean_PBEsol_born_charge_along_a_b_c_e": [1.1, 1.11, 1.48]}, "Ti": {"mean_bond_A": 1.947, "shortest_bond_A": 1.837, "coordination": 5.8, "largest_shift_A": 0.19, "mean_PBEsol_born_charge_along_a_b_c_e": [6.97, 6.96, 5.77]}, "Ta": {"mean_bond_A": 1.977, "shortest_bond_A": 1.937, "coordination": 6.0, "largest_shift_A": 0.02, "mean_PBEsol_born_charge_along_a_b_c_e": [7.88, 7.91, 6.77]}, "O": {"largest_shift_A": 0.34, "mean_PBEsol_born_charge_along_a_b_c_e": [-3.08, -3.08, -2.78]}}, "framework's_bonds": {"ideal": 48, "lost": 0, "new": 0}, "valence_edge": {"over_the_mean_potential_at_the_oxygen_cores_eV": 122.21, "elements'_shares": {"O": 0.98}}, "conduction_edge": {"over_the_mean_potential_at_the_oxygen_cores_eV": 124.49, "elements'_shares": {"Ti": 0.95}}}, "changes": {"from": "Ruddlesden–Popper Sr₅Ti₄O₁₃, stress-free", "1000 over the mean static permittivity": {"r²SCAN+rVV10": 6.0, "PBEsol": 4.2, "LDA": 5.6, "methods_agree_on_the_sign": "yes"}, "the permittivity between fields of ±1 MV/cm along the most polarisable axis": {"r²SCAN+rVV10": -48.0, "PBEsol": -52.0, "LDA": -43.0, "methods_agree_on_the_sign": "yes"}, "the gap, in eV": {"r²SCAN+rVV10": 0.02, "PBEsol": 0.04, "LDA": 0.03, "HSE06": 0.02, "dielectric-dependent hybrid": 0.12, "methods_agree_on_the_sign": "too close to tell"}}, "r²SCAN+rVV10_structure": {"cell_A": [[3.892, 3.893, 0.0], [3.892, -3.893, 0.0], [-1.946, -1.946, -18.175]], "fractional_positions": {"Sr": "0.2130 0.5000 0.4259; 0.1089 0.5000 0.2177; 0.0031 0.5000 0.0062; 0.7129 0.0000 0.4259; 0.6088 0.0000 0.2177; 0.3867 0.0000 0.7734; 0.5030 0.0000 0.0060; 0.7866 0.5000 0.5732; 0.8878 0.5000 0.7757", "K": "0.2853 0.0000 0.5705", "Ti": "0.3326 0.5000 0.6653; 0.4443 0.5000 0.8887; 0.1648 0.0000 0.3296; 0.8325 0.0000 0.6650; 0.0567 0.0000 0.1135; 0.6634 0.5000 0.3269; 0.5545 0.5000 0.1090", "Ta": "0.9456 0.0000 0.8911", "O": "0.0864 0.2520 0.6763; 0.0825 0.7442 0.6762; 0.1543 0.2944 0.8935; 0.2409 0.7926 0.8931; 0.2821 0.5000 0.5642; 0.3936 0.5000 0.7872; 0.4097 0.2538 0.3249; 0.5937 0.2558 0.6762; 0.3176 0.2364 0.1095; 0.6521 0.2074 0.8931; 0.2155 0.0000 0.4310; 0.7820 0.0000 0.5639; 0.1083 0.0000 0.2165; 0.8923 0.0000 0.7846; 0.0005 0.0000 0.0010; 0.4162 0.7527 0.3249; 0.5900 0.7480 0.6763; 0.2912 0.7372 0.1095; 0.7393 0.7056 0.8935; 0.9152 0.7462 0.3249; 0.9087 0.2473 0.3249; 0.7920 0.7636 0.1095; 0.8184 0.2628 0.1095; 0.7177 0.5000 0.4355; 0.6086 0.5000 0.2172; 0.5009 0.5000 0.0018"}}, "notes_on_the_results": {"doubts": ["In r²SCAN+rVV10, PBEsol and the LDA the cell is polar, so its permittivity may be a frozen ferroelectric's, and far from that at room temperature."]}, "run_times": ["a search with the learned potential PET-MAD (44 atoms): 350 s on 16 vCPUs (AMD EPYC).", "a search with the learned potential PET-MAD (44 atoms): 287 s on 32 vCPUs (Intel Xeon).", "PBEsol relaxation in VASP, 5 runs (44 atoms): 545 to 1,668 s each on 32 vCPUs (AMD EPYC, Intel Xeon).", "PBEsol forces on displaced atoms in VASP, 27 runs (44 atoms): 841 to 2,653 s each on 32 vCPUs (AMD EPYC, Intel Xeon).", "r²SCAN+rVV10 relaxation in VASP (44 atoms): 3,300 s on 32 vCPUs (AMD EPYC).", "PBEsol permittivity and Born charges by perturbation theory in VASP, 2 runs (44 atoms): 7,011 to 8,862 s each on 32 vCPUs (Intel Xeon).", "r²SCAN+rVV10 forces on displaced atoms in VASP, 23 runs (44 atoms): 1,109 to 3,059 s each on 32 vCPUs (AMD EPYC, Intel Xeon).", "r²SCAN+rVV10 relaxation under constant forces in VASP, 3 runs (44 atoms): 1,193 to 4,427 s each on 32 vCPUs (Intel Xeon).", "r²SCAN+rVV10 levels on a fine mesh in VASP (44 atoms): 738 s on 32 vCPUs (Intel Xeon).", "PBEsol relaxation under constant forces in VASP, 3 runs (44 atoms): 950 to 1,522 s each on 32 vCPUs (AMD EPYC).", "PBEsol levels on a fine mesh in VASP, 2 runs (44 atoms): 443 to 597 s each on 32 vCPUs (AMD EPYC, Intel Xeon).", "LDA relaxation in VASP, 2 runs (44 atoms): 855 to 1,622 s each on 32 vCPUs (AMD EPYC, Intel Xeon).", "LDA forces on displaced atoms in VASP, 9 runs (44 atoms): 1,179 to 2,475 s each on 32 vCPUs (AMD EPYC, Intel Xeon).", "LDA permittivity and Born charges by perturbation theory in VASP (44 atoms): 3,413 s on 32 vCPUs (AMD EPYC).", "LDA relaxation under constant forces in VASP, 2 runs (44 atoms): 1,128 to 1,553 s each on 32 vCPUs (AMD EPYC).", "LDA levels on a fine mesh in VASP (44 atoms): 388 s on 32 vCPUs (Intel Xeon).", "HSE06 single point in VASP (44 atoms): 6,847 s on 32 vCPUs (AMD EPYC).", "dielectric-dependent hybrid single point in VASP (44 atoms): 3,773 s on 32 vCPUs (AMD EPYC)."]}